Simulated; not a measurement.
{"formula": "YIrH5", "space_group": "Immm", "property": "Bader charges", "method": {"name": "r²SCAN, with Bader's analysis of the density", "program": "our DFT code", "known_error": "In our tests on over 100 crystals, our DFT code's and VASP's mean charges of an element differed by 0.01 e in the median, and by about 0.3 e at most, in perchlorates, where our DFT code's match a calculation with all the electrons."}, "notes": ["Sites are numbered by element in the order of the structure's list, and are given only where an element's atoms differ by 0.05 e or more.", "A Bader charge is not an oxidation state: in a salt it's usually smaller, and in an alloy it also counts how the atoms share the space.", "Our own script averages the atoms' charges, and gives any maximum of the density on a bond between two like atoms of a non-metal or metalloid to those atoms.", "Electrons between the atoms, as in an electride, count as an atom's unless the density has a maximum there.", "The values leave out spin–orbit coupling."], "values": {"mean_charges_e": {"Y": 2.06, "Ir": -0.29, "H": -0.35}, "charges_of_unlike_sites_e": {"H1": -0.27, "H2": -0.37}, "mean_basin_volumes_Å3": {"Y": 13.8, "Ir": 19.3, "H": 5.6}}, "structure": {"cell": {"a": 3.868, "b": 4.671, "c": 6.755}, "sites": [["Y", "2a", 0, 0, 0], ["Ir", "2c", 0.5, 0.5, 0], ["H", "2d", 0.5, 0, 0.5], ["H", "8l", 0, 0.2582, 0.3321]], "relaxed_in": "r²SCAN", "starting_structure": "a calculated one from the Alexandria database"}, "ground_state": {"method": "r²SCAN", "program": "our DFT code", "energy_above_hull_meV_per_atom": 20, "magnetic_order": "none"}, "run_times": {"this_property": ["Our DFT code, r²SCAN single point with Bader charges (7 atoms, 1,536 k-points): 11 s on 4 vCPUs (Intel Xeon)."]}}